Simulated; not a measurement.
{"formula": "C16H20MnN8O6", "space_group": "P-1", "property": "orbital make-up of the electronic states", "method": {"name": "r²SCAN+rVV10, with Löwdin's projections of the states", "program": "our DFT code", "known_error": "In our tests on 61 crystals, our DFT code and VASP agreed within 0.05 eV on a centre and 1 point on a share nine times in ten, but another choice of orbitals often changes a share by 10 to 60% of itself, and typically moves a centre by 0.1 eV, or by 0.3 for an early metal's d and 0.7 for a metal's p."}, "notes": ["Our DFT code projects the states on free atoms' orbitals, made orthogonal by Löwdin's method, and our own script averages over energy, so counts and shares are approximate.", "A shell's centre is the mean energy of the middle 80% of its filled states, over all its element's atoms, and its marks are the means around their 10% and 90% points. Its count includes its share of the bonds, so a formally empty shell has one too.", "Energies are from the valence-band top, and states are counted down to −12 eV. A shell may have gaps between its marks, so its centre is a mean and needn't be a level. Weight in a distant band can pull a mark far out, and the centre too.", "The shares of the highest filled and the lowest empty state are means over any states that are degenerate with them. Those within 0.3 eV can differ, since a flatter band nearby can outweigh that state.", "The rest of the states lies in shells that aren't named, such as most elements' outer s, or in no orbital, as between the atoms. Most metals' empty p shells aren't projected on, so their neighbours' counts and shares take in part of that weight.", "The remaining notes are on the crystal's structure and ground state.", "r²SCAN makes azides too stable beside N₂. So an azide can seem stable though the real one would release energy by giving off N₂.", "Without a U, the gap in r²SCAN+rVV10 of a compound with moments on an open d shell can be several times too narrow.", "r²SCAN+rVV10 can choose the wrong magnetic order, or give one to a crystal that really has none."], "caution": "Some of these results are doubtful; see the notes after them.", "structure": {"cell": {"a": 5.255, "b": 9.573, "c": 10.326, "alpha": 68.46, "beta": 74.71, "gamma": 79.72}, "sites": [["Mn", "1a", 0, 0, 0], ["C", "2i", 0.0482, 0.6378, 0.8097], ["C", "2i", 0.122, 0.5122, 0.9386], ["C", "2i", 0.1455, 0.1046, 0.673], ["C", "2i", 0.3065, 0.6542, 0.5706], ["C", "2i", 0.3332, 0.1907, 0.5409], ["C", "2i", 0.3588, 0.1656, 0.413], ["C", "2i", 0.4413, 0.7733, 0.7009], ["C", "2i", 0.5001, 0.7154, 0.4529], ["O", "2i", 0.0527, 0.9379, 0.342], ["O", "2i", 0.2177, 0.0773, 0.7884], ["O", "2i", 0.2582, 0.0946, 0.0741], ["N", "2i", 0.2042, 0.5982, 0.273], ["N", "2i", 0.2299, 0.6915, 0.1612], ["N", "2i", 0.2552, 0.7864, 0.0463], ["N", "2i", 0.2758, 0.6871, 0.6903], ["H", "2i", 0.0424, 0.2633, 0.1606], ["H", "2i", 0.0894, 0.3994, 0.2306], ["H", "2i", 0.192, 0.4079, 0.9143], ["H", "2i", 0.1655, 0.5835, 0.572], ["H", "2i", 0.2435, 0.0309, 0.175], ["H", "2i", 0.2307, 0.0932, 0.4051], ["H", "2i", 0.2818, 0.5436, 0.9695], ["H", "2i", 0.4393, 0.1245, 0.0304], ["H", "2i", 0.3998, 0.793, 0.8017], ["H", "2i", 0.5113, 0.695, 0.3552]], "relaxed_in": "r²SCAN+rVV10", "starting_structure": "a measured one from the Crystallography Open Database"}, "values": {"filled_shells": {"Mn 3d": {"electrons_per_atom": 5.2, "centre_eV": -1.94, "lower_mark_eV": -5.2, "upper_mark_eV": -0.2}, "C 2p": {"electrons_per_atom": 2.5, "centre_eV": -6.8, "lower_mark_eV": -10.1, "upper_mark_eV": -3.7}, "O 2p": {"electrons_per_atom": 4.8, "centre_eV": -5.16, "lower_mark_eV": -9.2, "upper_mark_eV": -2.6}, "N 2p": {"electrons_per_atom": 3.1, "centre_eV": -5.84, "lower_mark_eV": -8.8, "upper_mark_eV": -1.6}, "H 1s": {"electrons_per_atom": 0.6, "centre_eV": -7.49, "lower_mark_eV": -10.6, "upper_mark_eV": -4.9}}, "shares_within_0.3_eV_of_the_valence_band_top_percent": {"Mn 3d": 56, "N 2p": 20, "O 2p": 15, "C 2p": 4, "the rest": 5}, "shares_within_0.3_eV_of_the_conduction_band_bottom_percent": {"C 2p": 65, "N 2p": 19, "O 2p": 10, "Mn 3d": 1, "H 1s": 1, "the rest": 4}, "shares_of_the_highest_filled_state_percent": {"Mn 3d": 52, "N 2p": 26, "O 2p": 13, "C 2p": 4, "the rest": 5}, "shares_of_the_lowest_empty_state_percent": {"C 2p": 66, "N 2p": 18, "O 2p": 10, "H 1s": 1, "Mn 3d": 1, "the rest": 3}, "other_spins_edge_below_the_valence_band_top_eV": 1.56, "other_spins_edge_above_the_conduction_band_bottom_eV": 0.02, "top_and_bottom_have_opposite_spins": true}, "ground_state": {"method": "r²SCAN+rVV10", "program": "our DFT code", "energy_above_hull_meV_per_atom": 247, "magnetic_order": "ferromagnetic", "kind_of_order_is_decided_in_this_method": false}, "notes_on_the_results": {"notes": ["What a shell has below the lowest energy that is counted, as in the 2s bands of N, O and F, is left out, so its count can be short. That limit may run through a band here, so the marks and centres of C 2p and H 1s may depend on it.", "The remaining notes are on the crystal's structure and ground state.", "Its volume ends 6% smaller than in the measured structure from which it began. The calculation leaves out thermal and zero-point expansion.", "The magnetic order is undecided, since the lowest states are too close to rank with confidence."]}, "run_times": {"this_property": ["Our DFT code, r²SCAN+rVV10 single point with density of states (51 atoms, 72 k-points, 462-point k-mesh for the density of states, spin-polarised): 4.8 min on 16 vCPUs (AMD EPYC)."]}}